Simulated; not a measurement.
{"formula": "TiS2", "space_group": "P6_3/mmc", "property": "relaxed structure and formation energy", "method": {"name": "r²SCAN+rVV10", "program": "dft", "known_error": "On layered crystals in our tests, it missed measured formation enthalpies by 0.08 eV per atom and volumes by 1.9% on average. Its competing phases and elements may have used one too. Put on one zero, their energies agreed within 0.13 meV per atom in nine of ten, but about one magnetic run in fifty ended in another state."}, "notes": ["A learned potential took the relaxation's first steps, and DFT finished it. No distortion of lower symmetry was looked for, except any that an order of spins or orbitals brings, so the crystal may be unstable against one.", "The hull is built from a list of measured and predicted phases of these elements, in the same method. Most of those were relaxed by a learned potential and then loosely by DFT, which in a few left the potential's cell as it was.", "In our tests the cohesive energies of 22 transition metals missed by 0.4 eV per atom on average, and a compound carries its elements' errors in proportion.", "The formation energy is relative to ω-Ti (lower in r²SCAN+rVV10 than its usual form) and orthorhombic S₈."], "caution": "Some of these results are doubtful; see the notes after them.", "structure": {"cell": {"a": 3.411, "c": 12.595}, "sites": [["Ti", "2a", 0, 0, 0], ["S", "4f", "1/3", "2/3", 0.1115]], "relaxed_in": "r²SCAN+rVV10", "before_relaxation": {"source": "a calculated one from the Alexandria database", "space_group": "P6_3/mmc", "cell": {"a": 3.406, "c": 13.613}, "sites": [["Ti", "2a", 0, 0, 0], ["S", "4f", "1/3", "2/3", 0.1047]]}}, "values": {"formation_energy_eV_per_atom": -1.488, "energy_above_hull_meV_per_atom": 27, "cohesive_energy_eV_per_atom": 5.18, "band_gap_eV": 0.11, "gap_is_direct": false, "least_direct_gap_eV": 0.6, "density_g_per_cm3": 2.93, "volume_Å3_per_atom": 21.15, "magnetic_order": "none", "dimensions_of_bonding": 2, "is_polar": false, "nearest_neighbours_Å": {"Ti–S": 2.42}, "neighbours": {"Ti": "6 S at 2.42 Å [TiS₆ octahedron]", "S": "3 Ti at 2.42 Å"}, "shortest_distances_of_other_pairs_Å": {"Ti–Ti": 3.41}, "lowest_mixture_of_other_formulas": [{"formula": "Ti13S24", "space_group": "P-1", "share_of_atoms": 0.822, "formation_energy_eV_per_atom": -1.558, "structure_is_from": "the Materials Project"}, {"formula": "TiS3", "space_group": "P2_1/m", "share_of_atoms": 0.178, "formation_energy_eV_per_atom": -1.161, "structure_is_from": "the Materials Project"}], "energy_above_that_mixture_meV_per_atom": -1}, "measured": ["Measured on TiS2 (CdI2 type, P-3m1): band gap 0.3 eV (single crystal).", "Measured on TiS2 (P-3m1): band gap 0.3 eV (give or take 0.1, an indirect gap, at an unstated temperature, by angle-resolved photoemission, on a nearly stoichiometric sample).", "Measured on TiS2 (CdI2 type, P-3m1): cohesive energy 326.2 kcal/mol.", "Measured on TiS2 (CdI2 type, P-3m1): cohesive energy 326.2 kcal/mol, or 4.715 eV per atom.", "Measured on TiS2 (P-3m1): density 3.28 g/cm³.", "Measured on TiS2 (hexagonal, P-3m1): density 3.22 g/cm³.", "Measured on TiS2 (P-3m1): density 3.21 g/cm³ (polycrystal).", "Measured on TiS2 (α, P-3m1): formation enthalpy -97.3 kcal/mol (298 K).", "Measured on TiS2 (hexagonal, P-3m1): formation enthalpy -1.406 eV/atom (298 K).", "Measured on TiS2 (A (low-temperature solid), P-3m1): formation enthalpy -407.1 kJ/mol (298 K).", "Measured on TiS2 (C6 (CdI2 type), P-3m1): optical gap 0.7 eV (298 K, near-stoichiometric, slightly Ti-rich).", "Measured on TiS2 (C2/m): volume 39.12 Å³/atom (diffraction)."], "notes_on_the_results": {"notes": ["With a gap as narrow as this crystal's, r²SCAN+rVV10 can put the wrong valley lowest, as it does in Ge.", "In a separate calculation of its elastic constants at 0 K, a strain lowered the structure's energy, so it came out mechanically unstable. These values are for it undistorted.", "The strongest bonds, judged by their lengths, form layers, and the shortest contact between those is S–S at 3.49 Å.", "The crystal lies 27 meV per atom above another structure of this formula, one from the Materials Project in space group P-3m1. That structure has a formation energy of −1.515 eV per atom and 19.3 Å³ per atom, and is listed with 3 atoms in its primitive cell. On its own mesh of k-points, that structure's gap is 0.2 eV in r²SCAN+rVV10 (a full calculation, which looks between those k-points, may find it up to 1 eV narrower, or closed).", "No lower state came from starting with parallel or opposed spins.", "The band gap is indirect, from Γ to M. The least direct gap lies at Γ.", "In r²SCAN+rVV10, a gap as narrow as this crystal's is often half the real one, or less."]}, "run_times": {"relaxation_and_ground_state": ["The learned potential PET-MAD, first guess at the structure, which DFT may not use (6 atoms): 10 s on 4 vCPUs (Intel Xeon).", "r²SCAN+rVV10 single point, 5 runs: from 5 s (6 atoms, 128 k-points, light settings) to 11 s (12 atoms, 64 k-points, spin-polarised, light settings) on 4 vCPUs (AMD EPYC), summing to 39 s.", "r²SCAN+rVV10 relaxation, 2 runs (6 atoms): 9 s (363 k-points, 4 steps) and 10 s (243 k-points, 6 steps) on 4 vCPUs (AMD EPYC).", "r²SCAN+rVV10 single point with band energies, 2 runs (6 atoms, 243 k-points): 6 s (bands at 8 k-points) and 11 s (bands at 109 k-points) on 4 vCPUs (AMD EPYC).", "Together these used 5.7 vCPU-minutes."]}}